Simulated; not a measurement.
{"formula": "Ba5Eu8Zn4O21", "space_group": "I4/m", "property": "Bader charges", "method": {"name": "r²SCAN, with Bader's analysis of the density", "program": "our DFT code", "known_error": "In our tests on over 100 crystals, our DFT code's and VASP's mean charges of an element differed by 0.01 e in the median, and by about 0.3 e at most, in perchlorates, where our DFT code's match a calculation with all the electrons."}, "notes": ["Sites are numbered by element in the order of the structure's list, and are given only where an element's atoms differ by 0.05 e or more.", "A Bader charge is not an oxidation state: in a salt it's usually smaller, and in an alloy it also counts how the atoms share the space.", "Our own script averages the atoms' charges, and gives any maximum of the density on a bond between two like atoms of a non-metal or metalloid to those atoms.", "The remaining notes are on the crystal's structure and ground state.", "r²SCAN puts Eu's filled 4f levels too high, which narrows the gap of a compound of divalent Eu or closes it, and its volume can be 5% too small. It also binds trivalent Eu too weakly, by about 0.6 eV for each Eu atom beyond its usual error, in our test against measurement.", "Beside the open 4f shell of trivalent Ce, Eu or Yb, the gap in r²SCAN usually opens at the 4f levels, and was 4 to 8 times too narrow in our tests on five oxides.", "r²SCAN can choose the wrong magnetic order, or give one to a crystal that really has none."], "caution": "The crystal's structure or ground state is in some doubt; see the notes after the results.", "values": {"mean_charges_e": {"Ba": 1.54, "Eu": 2.01, "Zn": 1.24, "O": -1.37}, "charges_of_unlike_sites_e": {"O1": -1.38, "O2": -1.41, "O3": -1.36, "O4": -1.35}, "mean_basin_volumes_Å3": {"Ba": 23.6, "Eu": 14.7, "Zn": 9.6, "O": 13.8}}, "structure": {"cell": {"a": 13.973, "c": 5.773}, "sites": [["Ba", "2a", 0, 0, 0], ["Ba", "8h", 0.1381, 0.4683, 0], ["Eu", "8h", 0.1657, 0.7504, 0], ["Eu", "8h", 0.3572, 0.5886, 0], ["Zn", "8h", 0.0424, 0.2533, 0], ["O", "2b", 0, 0, 0.5], ["O", "8h", 0.0319, 0.6258, 0], ["O", "16i", 0.0455, 0.8207, 0.2463], ["O", "16i", 0.1463, 0.2605, 0.2444]], "relaxed_in": "r²SCAN", "starting_structure": "a measured one from the Crystallography Open Database"}, "ground_state": {"method": "r²SCAN", "program": "our DFT code", "energy_above_hull_meV_per_atom": 0, "magnetic_order": "ferromagnetic"}, "notes_on_the_results": {"notes": ["The remaining notes are on the crystal's structure and ground state.", "Its Eu has a moment of about 6 μB, which marks it as trivalent, or nearly so. The real trivalent ion has no moment in its ground state, since its orbital moment, which is left out here, cancels its spin. r²SCAN also puts its one empty majority-spin 4f level at or just above the Fermi level, which closes any real gap or makes it far too narrow."]}, "run_times": {"this_property": ["Our DFT code, r²SCAN single point with Bader charges (38 atoms, 81 k-points, spin-polarised): 3.4 min on 16 vCPUs (AMD EPYC)."]}}